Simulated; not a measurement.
{"formula": "Rb3V5O14", "space_group": "P31m", "property": "infrared spectrum", "method": {"name": "r²SCAN, from the harmonic vibrations at Γ and the Born charges", "program": "dft", "known_error": "In our tests of r²SCAN on 200 measured infrared and Raman lines of 41 crystals, half of the frequencies were within 1.6% and nine in ten within 7%, soft ones worst, but no intensity was compared with a measurement."}, "notes": ["By symmetry, the optical modes are 12A1 + 21E, seen in both Raman and infrared spectra; and 9A2, seen in neither.", "Only a few kinds of bond are examined in naming a mode's motion, so it may also stretch others.", "The lines are at their harmonic, transverse frequencies. Stability away from Γ wasn't calculated. Intensities are areas, averaged over directions and for a mole of the formula as it's written. A relative one has the largest as 100, and is null where symmetry forbids the line. Brackets give the direction of the field that is absorbed. Only the main shares of the kinetic energy are given.", "The remaining notes are on the crystal's structure and ground state.", "In our tests on thirteen oxides of pentavalent V, the gap in r²SCAN was from 13% narrower than the measured one to 30% wider, and more often wider."], "values": {"infrared_active_lines": 33, "strongest_line_cm-1": 657, "its_intensity_km_per_mol": 8654, "total_intensity_km_per_mol": 31057, "highest_polar_longitudinal_frequency_cm-1": 1055, "lines": [{"frequency_cm-1": 55, "symmetry": "E (⊥ c)", "relative_intensity": 0, "raman_active": true, "kinetic_energy": "Rb 70%, O 21%"}, {"frequency_cm-1": 58, "symmetry": "A1 (∥ c)", "relative_intensity": 0, "raman_active": true, "kinetic_energy": "Rb 94%"}, {"frequency_cm-1": 76, "symmetry": "E (⊥ c)", "relative_intensity": 0, "raman_active": true, "kinetic_energy": "Rb 83%"}, {"frequency_cm-1": 77, "symmetry": "A2", "relative_intensity": null, "raman_active": false, "kinetic_energy": "O 58%, Rb 22%, V 20%"}, {"frequency_cm-1": 80, "symmetry": "A1 (∥ c)", "relative_intensity": 0, "raman_active": true, "kinetic_energy": "O 61%, Rb 20%, V 19%"}, {"frequency_cm-1": 88, "symmetry": "E (⊥ c)", "relative_intensity": 0, "raman_active": true, "kinetic_energy": "Rb 60%, O 23%, V 17%"}, {"frequency_cm-1": 97, "symmetry": "A2", "relative_intensity": null, "raman_active": false, "kinetic_energy": "Rb 68%, O 28%"}, {"frequency_cm-1": 97, "symmetry": "E (⊥ c)", "relative_intensity": 0, "raman_active": true, "kinetic_energy": "O 52%, Rb 32%, V 16%"}, {"frequency_cm-1": 105, "symmetry": "A1 (∥ c)", "relative_intensity": 1, "raman_active": true, "kinetic_energy": "Rb 50%, O 32%, V 18%"}, {"frequency_cm-1": 119, "symmetry": "A2", "relative_intensity": null, "raman_active": false, "kinetic_energy": "O 68%, V 26%"}, {"frequency_cm-1": 127, "symmetry": "E (⊥ c)", "relative_intensity": 4, "raman_active": true, "kinetic_energy": "O 61%, V 22%, Rb 17%"}, {"frequency_cm-1": 148, "symmetry": "E (⊥ c)", "relative_intensity": 3, "raman_active": true, "kinetic_energy": "O 75%, V 25%"}, {"frequency_cm-1": 162, "symmetry": "A2", "relative_intensity": null, "raman_active": false, "kinetic_energy": "V 60%, O 37%"}, {"frequency_cm-1": 169, "symmetry": "E (⊥ c)", "relative_intensity": 6, "raman_active": true, "kinetic_energy": "O 67%, V 32%"}, {"frequency_cm-1": 213, "symmetry": "A1 (∥ c)", "relative_intensity": 0, "raman_active": true, "kinetic_energy": "O 54%, V 46%"}, {"frequency_cm-1": 221, "symmetry": "E (⊥ c)", "relative_intensity": 41, "raman_active": true, "kinetic_energy": "O 78%, V 22%"}, {"frequency_cm-1": 250, "symmetry": "E (⊥ c)", "relative_intensity": 0, "raman_active": true, "kinetic_energy": "O 86%"}, {"frequency_cm-1": 286, "symmetry": "A1 (∥ c)", "relative_intensity": 0, "raman_active": true, "kinetic_energy": "O 96%"}, {"frequency_cm-1": 302, "symmetry": "E (⊥ c)", "relative_intensity": 0, "raman_active": true, "kinetic_energy": "O 83%, V 16%"}, {"frequency_cm-1": 306, "symmetry": "E (⊥ c)", "relative_intensity": 40, "raman_active": true, "kinetic_energy": "O 63%, V 37%"}, {"frequency_cm-1": 312, "symmetry": "A2", "relative_intensity": null, "raman_active": false, "kinetic_energy": "O 64%, V 35%"}, {"frequency_cm-1": 350, "symmetry": "E (⊥ c)", "relative_intensity": 25, "raman_active": true, "kinetic_energy": "O 77%, V 23%"}, {"frequency_cm-1": 356, "symmetry": "E (⊥ c)", "relative_intensity": 0, "raman_active": true, "kinetic_energy": "O 89%"}, {"frequency_cm-1": 369, "symmetry": "E (⊥ c)", "relative_intensity": 16, "raman_active": true, "kinetic_energy": "O 82%, V 18%"}, {"frequency_cm-1": 373, "symmetry": "A1 (∥ c)", "relative_intensity": 0, "raman_active": true, "kinetic_energy": "O 87%"}, {"frequency_cm-1": 384, "symmetry": "E (⊥ c)", "relative_intensity": 5, "raman_active": true, "kinetic_energy": "O 84%, V 16%"}, {"frequency_cm-1": 431, "symmetry": "E (⊥ c)", "relative_intensity": 22, "raman_active": true, "kinetic_energy": "O 75%, V 25%"}, {"frequency_cm-1": 431, "symmetry": "A2", "relative_intensity": null, "raman_active": false, "kinetic_energy": "O 78%, V 22%"}, {"frequency_cm-1": 437, "symmetry": "A1 (∥ c)", "relative_intensity": 0, "raman_active": true, "kinetic_energy": "O 62%, V 38%"}, {"frequency_cm-1": 473, "symmetry": "E (⊥ c)", "relative_intensity": 7, "raman_active": true, "kinetic_energy": "O 50%, V 50%", "motion": "stretches V–O"}, {"frequency_cm-1": 497, "symmetry": "A1 (∥ c)", "relative_intensity": 3, "raman_active": true, "kinetic_energy": "O 81%, V 19%"}, {"frequency_cm-1": 512, "symmetry": "A2", "relative_intensity": null, "raman_active": false, "kinetic_energy": "O 100%", "motion": "stretches V–O"}, {"frequency_cm-1": 522, "symmetry": "A1 (∥ c)", "relative_intensity": 0, "raman_active": true, "kinetic_energy": "O 52%, V 48%"}, {"frequency_cm-1": 657, "symmetry": "E (⊥ c)", "relative_intensity": 100, "raman_active": true, "kinetic_energy": "O 76%, V 24%", "motion": "stretches V–O"}, {"frequency_cm-1": 710, "symmetry": "E (⊥ c)", "relative_intensity": 63, "raman_active": true, "kinetic_energy": "O 59%, V 41%", "motion": "stretches V–O"}, {"frequency_cm-1": 838, "symmetry": "A2", "relative_intensity": null, "raman_active": false, "kinetic_energy": "O 89%", "motion": "stretches V–O"}, {"frequency_cm-1": 882, "symmetry": "A1 (∥ c)", "relative_intensity": 0, "raman_active": true, "kinetic_energy": "O 87%", "motion": "stretches V–O"}, {"frequency_cm-1": 908, "symmetry": "E (⊥ c)", "relative_intensity": 0, "raman_active": true, "kinetic_energy": "O 80%, V 19%", "motion": "stretches V–O"}, {"frequency_cm-1": 965, "symmetry": "A2", "relative_intensity": null, "raman_active": false, "kinetic_energy": "O 78%, V 22%", "motion": "stretches V–O"}, {"frequency_cm-1": 966, "symmetry": "A1 (∥ c)", "relative_intensity": 4, "raman_active": true, "kinetic_energy": "O 79%, V 21%", "motion": "stretches V–O"}, {"frequency_cm-1": 1000, "symmetry": "E (⊥ c)", "relative_intensity": 0, "raman_active": true, "kinetic_energy": "O 77%, V 23%", "motion": "stretches V–O"}, {"frequency_cm-1": 1015, "symmetry": "A1 (∥ c)", "relative_intensity": 16, "raman_active": true, "kinetic_energy": "O 74%, V 26%", "motion": "stretches V–O"}]}, "structure": {"cell": {"a": 8.657, "c": 5.373}, "sites": [["Rb", "3c", 0.3855, 0, 0], ["V", "2b", "1/3", "2/3", 0.4774], ["V", "3c", 0.7701, 0, 0.4939], ["O", "2b", "1/3", "2/3", 0.7801], ["O", "3c", 0.1676, 0, 0.4336], ["O", "3c", 0.7461, 0, 0.789], ["O", "6d", 0.1688, 0.7081, 0.3667]], "relaxed_in": "r²SCAN", "starting_structure": "a measured one from the Crystallography Open Database"}, "ground_state": {"method": "r²SCAN", "program": "dft", "energy_above_hull_meV_per_atom": 0, "magnetic_order": "none"}, "notes_on_the_results": {"notes": ["The Born charges, as means over directions and each element's atoms, are 1.29 for Rb, 5.17 for V and −2.12 for O. A line's dipole needn't follow from the mean Born charges, since their principal values run from 2.35 to 8.16 for V and from −6.06 to −0.56 for O."]}, "run_times": {"this_property": ["r²SCAN DFPT Γ-point phonons, permittivity and Born charges with their ground state (22 atoms, 80 k-points, further k-points of its own for the field's response): 66 s on 16 vCPUs (AMD EPYC)."]}}